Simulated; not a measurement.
{"formula": "Ti2CoPd", "space_group": "P4/mmm", "property": "relaxed structure and formation energy", "method": {"name": "r²SCAN", "program": "dft", "known_error": "On magnetic metals in our tests, it missed measured formation enthalpies by 0.08 eV per atom and volumes by 2% on average. Its competing phases and elements may have used any of our builds. Put on one zero, their energies agreed within 0.13 meV per atom in nine of ten, but about one magnetic run in fifty ended in another state."}, "notes": ["A learned potential took the relaxation's first steps, and DFT finished it. No distortion of lower symmetry was looked for, except any that an order of spins or orbitals brings, so the crystal may be unstable against one.", "The hull is built from a list of measured and predicted phases of these elements, in the same method. Most of those were relaxed by a learned potential and then loosely by DFT, which in a few left the potential's cell as it was.", "In our tests the cohesive energies of 22 transition metals missed by 0.4 eV per atom on average, and a compound carries its elements' errors in proportion.", "The states at the Fermi level are averaged over about 0.1 eV.", "The formation energy is relative to ω-Ti (lower in r²SCAN than its usual form), ferromagnetic fcc Co (lower in r²SCAN than its usual form) and fcc Pd (ferromagnetic in r²SCAN, unlike the real metal; the moments lower that metal by about 10 meV per Pd atom).", "Our list of phases has no other structure of this formula, so none was compared.", "r²SCAN puts the magnetic metals Cr, Fe and Co too low in energy beside many of their compounds, so one that has been made can seem unstable, most of all where that element is among its competing phases. In our tests, the formation energies of CoSb, Co₂P, Zr₂Co, HfCo₂, FeGe, FeSi and Cr₃Si lay about 0.1 to 0.2 eV per atom above measured ones, but those of Pt's alloys with Cr or Fe (CrPt₃, FePt, FePt₃ and Fe₃Pt) lay about as far below.", "r²SCAN can give a metal moments that are too large, or that the real one lacks, and can choose the wrong order."], "caution": "Some of these results are doubtful; see the notes after them.", "values": {"formation_energy_eV_per_atom": -0.436, "energy_above_hull_meV_per_atom": 45, "cohesive_energy_eV_per_atom": 4.98, "band_gap_eV": 0.0, "states_at_fermi_level_per_eV_per_atom": 0.98, "unenhanced_sommerfeld_coefficient_mJ_per_K2_per_mol_of_atoms": 2.3, "density_g_per_cm3": 7.44, "volume_Å3_per_atom": 14.57, "magnetic_order": "antiferromagnetic", "kind_of_order_is_decided_in_this_method": true, "net_moment_μB_per_formula_unit": 0.0, "dimensions_of_bonding": 3, "is_polar": false, "nearest_neighbours_Å": {"Ti–Co": 2.6, "Ti–Pd": 2.73}, "neighbours": {"Ti": "4 Co at 2.60 Å, 4 Pd at 2.73 Å and 6 Ti (1 at 2.91, 4 at 3.06 and 1 at 3.34 Å)", "Co": "8 Ti at 2.60 Å, 4 Co at 3.06 Å and 2 Pd at 3.12 Å", "Pd": "8 Ti at 2.73 Å, 4 Pd at 3.06 Å and 2 Co at 3.12 Å"}, "lowest_mixture_of_other_formulas": [{"formula": "TiCo", "space_group": "Pm-3m", "share_of_atoms": 0.5, "formation_energy_eV_per_atom": -0.408, "structure_is_from": "the Materials Project"}, {"formula": "Ti2Pd3", "space_group": "Cmcm", "share_of_atoms": 0.312, "formation_energy_eV_per_atom": -0.616, "structure_is_from": "the Materials Project"}, {"formula": "Ti2Pd", "space_group": "I4/mmm", "share_of_atoms": 0.188, "formation_energy_eV_per_atom": -0.453, "structure_is_from": "the Materials Project"}], "energy_above_that_mixture_meV_per_atom": 45}, "structure": {"cell": {"a": 3.056, "c": 6.241}, "sites": [["Ti", "2g", 0, 0, 0.2328], ["Co", "1c", 0.5, 0.5, 0], ["Pd", "1d", 0.5, 0.5, 0.5]], "relaxed_in": "r²SCAN", "before_relaxation": {"source": "a calculated one from the Alexandria database", "space_group": "P4/mmm", "cell": {"a": 2.859, "c": 7.046}, "sites": [["Ti", "2g", 0, 0, 0.2246], ["Co", "1c", 0.5, 0.5, 0], ["Pd", "1d", 0.5, 0.5, 0.5]]}}, "notes_on_the_results": {"notes": ["The crystal's relaxation moved far from the starting structure."]}, "run_times": {"relaxation_and_ground_state": ["The learned potential PET-OMat, first guess at the structure, which DFT may not use (4 atoms): 7 s on 4 vCPUs (AMD EPYC).", "r²SCAN single point, 23 runs: from 6 s (8 atoms, 72 k-points, spin-polarised) to 53 s (8 atoms, 864 k-points, spin-polarised) on 4 vCPUs (AMD EPYC), summing to 6.1 min.", "r²SCAN single point, 3 runs (spin-polarised): from 16 s (16 atoms, 192 k-points, light settings) to 28 s (8 atoms, 1,944 k-points) on 16 vCPUs (AMD EPYC), summing to 64 s.", "r²SCAN relaxation (4 atoms, 726 k-points, spin-polarised, 8 steps): 27 s on 4 vCPUs (AMD EPYC).", "r²SCAN relaxation, 6 runs (spin-polarised): from 12 s (8 atoms, 324 k-points, 5 steps) to 73 s (8 atoms, 1,944 k-points, 10 steps) on 16 vCPUs (AMD EPYC), summing to 3.0 min.", "r²SCAN single point, 4 runs (4 atoms, spin-polarised, light settings): from 40 s (768 k-points) to 67 s (784 k-points) on 4 vCPUs (AMD EPYC), summing to 3.8 min.", "r²SCAN single point with band energies (8 atoms, 864 k-points, bands at 198 k-points, spin-polarised): 19 s on 16 vCPUs (AMD EPYC).", "Together these used 1.9 vCPU-hours."]}}